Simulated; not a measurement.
{"material": "amorphous SiO₂/largely crystalline HfO₂ with an oxide layer of 50% Mo and 50% Zr", "family": "dipole layers between amorphous silica and largely crystalline hafnia", "design": {"dopant": "Zr", "codopant": "Mo", "share": 50}, "added_cations_1e14_per_cm2": {"Mo": 3.63, "Zr": 3.63}, "method": "Learned potentials made this structure. NEP89 quenched the two films, and PET-MAD relaxed them, and then, with every mass set to 25 u, melted the middle of the stack at 5000 K, held it at 3200 K for 4.5 ps, cooled it to 1400 K in 9 ps and then to 100 K, and relaxed it. r²SCAN at 500 eV (PAW, Γ point, dipole correction) then relaxed it for up to 12 steps, towards 0.12 eV/Å. Atoms tagged 0 stayed where the potentials put them, and those tagged 2 moved as one body. The undoped stacks' and crystalline oxides' values were calculated beforehand in the DFT code, with the same PAW files. A threshold shift is the vacuum step of a blank, which is the same stack with a layer of HfO₂, less this stack's.", "check_against_measurements": "This method missed its check: for six elements, differences between mean shifts were 0.32 V off, where 0.25 was allowed and predicting no change gives 0.44. That supports a large change's direction, and not its size. The other quantities are unchecked. No measured shift was compared for Mo. No measured shift was compared for Zr.", "limits": "There is no silicon channel, gate metal or fixed charge, and the layer was put at the interface by hand. The potentials have no explicit long-range electrostatics. PET-MAD's energies favour large dipoles more than r²SCAN's do, so it probably exaggerates differences between layers. The slab's free faces can set its gap. The melt's height is fixed by an assumed volume for each oxide, which the added thickness mostly repeats.", "note": "This is one small glass. Its step scatters from glass to glass by 0.6 to 1.2 V, depending on the layer, so only the mean of many is a prediction. A state's shares are as the DFT code divides it among the atoms, and another division would give other shares.", "zero_of_the_shifts": "The blank only adds HfO₂ to HfO₂, which should shift nothing, yet its vacuum step lies 0.26 ± 0.05 V from that of the stack with no layer, for an unknown cause. So the zero of these shifts is unsure by about that much, and those from the blank were mostly more negative than the measured ones. This layer's mean shift is negative from the blank and positive from the stack with no layer, so the calculation doesn't show which way it moves a threshold.", "threshold_shift_of_all_cells_V": {"mean": -0.153, "standard_error": 0.071, "cells": 123, "mean_from_the_stack_with_no_layer": 0.115}, "r2SCAN": {"vacuum_step_hafnia_less_silica_eV": -0.287, "slab_gap_eV": 1.911, "highest_filled_state_shares": {"O": 0.96, "Si": 0.0, "Hf": 0.04, "Zr": 0.0, "Mo": 0.0}, "lowest_empty_state_shares": {"O": 0.39, "Si": 0.01, "Hf": 0.01, "Zr": 0.01, "Mo": 0.58}, "threshold_shift_V": -1.357, "largest_force_left_eV_per_angstrom": 0.454, "dopants": {"Mo": {"effective_coordination_number": 4.16, "oxygen_bond_angstrom": 1.809, "share_of_its_oxygens_on_Si": 0.21, "share_of_its_oxygens_on_Hf": 0.58}, "Zr": {"effective_coordination_number": 5.12, "oxygen_bond_angstrom": 2.078, "share_of_its_oxygens_on_Si": 0.32, "share_of_its_oxygens_on_Hf": 0.79}}, "Si_O_Si_bridges": 43, "oxygens_on_one_Si": 10, "O_O_bonds": 0}, "structure_from_the_learned_potentials": {"cell_angstrom": [10.5, 10.5, 30.0], "elements": "O O O O O O Si Si Si O O O Si O Si Si Si Si O O O O O Si O O O Si O O Si O O O Si O O O Si O O Si O O O O O Si Si O Si O O O O O Si O O Si O Si O Si Si Si O O Si O O O O Hf Hf O Hf Hf O O Hf O O O Hf O O O O O O O Hf O Hf O O O O O Hf Hf O O O Hf Hf Hf O Hf O Hf O O O Hf O Hf O O O O O Hf O O O O O Hf O O Hf O Hf O O O Hf O O Hf Hf O O O O O O Zr O Mo O O Mo O O O O O O Mo O Zr Mo O O O Zr Zr O O", "tags": "1100110000001101000110000111010110110110110000010000101110000101010101111222211212222121212221212122212221121111211212122121111222121111111122121111111111111111111111111111", "positions_angstrom": [[0.139, 3.841, 10.184], [3.266, 5.469, 10.76], [2.245, 6.961, 5.934], [9.739, 0.756, 5.148], [2.667, 10.382, 11.268], [7.676, 10.196, 9.617], [4.377, 3.445, 6.716], [8.325, 4.834, 6.496], [2.793, 5.748, 6.862], [3.972, 4.904, 6.083], [1.731, 2.239, 8.786], [9.006, 8.667, 5.475], [5.37, 0.026, 12.157], [4.748, 9.062, 12.563], [6.05, 4.673, 8.724], [8.709, 0.641, 10.46], [5.438, 9.182, 6.552], [8.047, 7.608, 6.272], [8.058, 1.578, 6.918], [4.648, 1.294, 12.868], [3.534, 7.969, 10.202], [2.16, 9.079, 7.685], [0.265, 2.458, 6.724], [9.608, 6.411, 8.507], [4.755, 3.789, 8.276], [6.849, 3.924, 9.893], [2.838, 6.145, 13.452], [2.347, 8.864, 10.75], [3.973, 8.956, 5.876], [8.584, 4.331, 11.791], [6.451, 1.424, 6.796], [7.934, 1.895, 11.048], [3.92, 3.886, 12.842], [10.213, 9.863, 7.355], [9.894, 4.955, 11.121], [9.881, 1.282, 9.509], [1.187, 9.284, 5.277], [5.504, 6.077, 9.386], [5.053, 2.804, 13.356], [9.506, 5.06, 7.608], [9.451, 6.124, 10.073], [3.76, 5.4, 12.323], [5.422, 9.258, 8.195], [1.712, 4.614, 7.334], [3.032, 2.526, 6.602], [6.487, 8.022, 6.146], [5.645, 2.652, 6.084], [3.947, 6.474, 9.651], [9.346, 2.083, 6.058], [3.34, 6.514, 8.175], [2.411, 8.58, 6.149], [6.914, 4.845, 7.343], [9.535, 10.366, 11.705], [8.411, 7.38, 7.881], [0.977, 9.27, 9.865], [7.465, 5.189, 14.502], [0.574, 2.312, 9.939], [0.404, 7.352, 8.278], [8.251, 6.157, 5.559], [1.647, 2.975, 7.356], [6.047, 0.08, 5.992], [5.441, 7.712, 13.118], [5.942, 1.275, 8.329], [7.389, 3.375, 11.318], [10.173, 9.781, 5.734], [6.079, 10.404, 9.189], [8.738, 3.546, 5.574], [5.243, 0.094, 10.537], [0.667, 8.96, 8.298], [6.338, 3.282, 12.501], [1.569, 8.419, 12.126], [1.33, 0.344, 13.756], [4.549, 7.23, 19.893], [2.005, 4.479, 23.32], [9.002, 4.472, 23.326], [0.253, 0.337, 23.028], [0.258, 7.062, 24.422], [8.151, 6.841, 19.26], [2.088, 7.414, 20.052], [7.256, 5.588, 23.041], [7.354, 10.318, 20.78], [7.256, 0.338, 23.035], [5.507, 5.918, 24.852], [0.237, 3.059, 22.837], [3.754, 1.809, 24.421], [0.646, 9.469, 16.196], [2.003, 0.669, 24.838], [1.452, 6.899, 15.489], [5.502, 3.107, 24.806], [7.047, 7.753, 13.291], [2.013, 8.362, 24.784], [3.772, 8.311, 22.833], [0.249, 1.81, 24.42], [3.662, 1.643, 20.252], [3.763, 7.064, 24.421], [3.79, 4.749, 18.996], [9.008, 8.359, 24.798], [9.3, 0.403, 14.583], [2.009, 5.922, 24.844], [1.996, 3.109, 24.787], [5.508, 9.724, 23.317], [8.249, 9.424, 13.611], [9.004, 0.664, 24.846], [3.757, 0.338, 23.026], [5.513, 8.36, 24.796], [3.47, 6.337, 15.513], [3.656, 8.994, 20.612], [5.508, 4.473, 23.329], [9.068, 6.466, 15.796], [3.643, 3.473, 20.728], [0.778, 3.225, 18.967], [7.081, 3.544, 20.26], [5.499, 0.664, 24.844], [0.056, 4.522, 16.284], [7.256, 7.442, 17.448], [7.252, 1.81, 24.428], [7.53, 3.753, 16.751], [9.004, 9.723, 23.319], [6.913, 10.472, 12.591], [9.011, 5.917, 24.85], [3.762, 3.06, 22.84], [1.94, 4.497, 21.136], [3.76, 5.586, 23.036], [0.069, 6.662, 17.131], [1.844, 9.609, 21.206], [9.694, 6.724, 20.734], [9.11, 3.056, 14.53], [8.995, 3.107, 24.804], [7.25, 3.057, 22.843], [2.006, 9.728, 23.313], [7.443, 1.555, 20.047], [0.254, 5.585, 23.035], [1.588, 3.522, 17.21], [1.502, 5.65, 18.277], [0.204, 8.428, 20.581], [9.45, 5.519, 18.453], [9.23, 9.715, 21.191], [5.658, 2.912, 18.621], [7.444, 9.536, 17.435], [5.448, 4.102, 21.25], [0.252, 8.31, 22.836], [7.26, 7.064, 24.428], [0.103, 4.726, 20.078], [7.262, 8.308, 22.838], [0.824, 1.848, 16.302], [3.405, 2.338, 17.298], [3.115, 4.528, 16.158], [8.96, 4.067, 20.968], [9.038, 0.32, 17.386], [4.389, 1.073, 18.465], [0.998, 1.793, 11.439], [0.983, 0.08, 12.152], [9.845, 8.268, 13.512], [5.386, 5.659, 16.291], [8.705, 4.331, 15.558], [5.089, 6.358, 12.289], [5.263, 2.883, 14.945], [7.52, 9.028, 15.458], [5.936, 0.173, 17.524], [3.58, 9.792, 18.866], [10.124, 8.094, 18.551], [10.271, 0.425, 16.081], [6.961, 5.385, 19.509], [0.802, 7.023, 13.511], [3.24, 6.461, 18.934], [7.482, 8.92, 19.39], [4.967, 7.524, 14.672], [3.433, 7.263, 17.369], [5.119, 3.709, 16.782], [6.965, 6.886, 15.51], [5.439, 9.836, 21.191], [0.289, 5.55, 12.31]]}, "structure_after_r2SCAN": {"cell_angstrom": [10.5, 10.5, 30.0], "elements": "O O O O O O Si Si Si O O O Si O Si Si Si Si O O O O O Si O O O Si O O Si O O O Si O O O Si O O Si O O O O O Si Si O Si O O O O O Si O O Si O Si O Si Si Si O O Si O O O O Hf Hf O Hf Hf O O Hf O O O Hf O O O O O O O Hf O Hf O O O O O Hf Hf O O O Hf Hf Hf O Hf O Hf O O O Hf O Hf O O O O O Hf O O O O O Hf O O Hf O Hf O O O Hf O O Hf Hf O O O O O O Zr O Mo O O Mo O O O O O O Mo O Zr Mo O O O Zr Zr O O", "tags": "1100110000001101000110000111010110110110110000010000101110000101010101111222211212222121212221212122212221121111211212122121111222121111111122121111111111111111111111111111", "positions_angstrom": [[0.327, 3.814, 10.377], [3.204, 5.547, 10.762], [2.245, 6.961, 5.934], [9.739, 0.756, 5.148], [2.595, 10.321, 11.391], [7.678, 10.198, 9.549], [4.377, 3.445, 6.716], [8.325, 4.834, 6.496], [2.793, 5.748, 6.862], [3.972, 4.904, 6.083], [1.731, 2.239, 8.786], [9.006, 8.667, 5.475], [5.291, 0.121, 12.142], [4.719, 9.143, 12.564], [6.05, 4.673, 8.724], [8.679, 0.696, 10.377], [5.438, 9.182, 6.552], [8.047, 7.608, 6.272], [8.058, 1.578, 6.918], [4.513, 1.422, 12.7], [3.572, 8.022, 10.161], [2.16, 9.079, 7.685], [0.265, 2.458, 6.724], [9.608, 6.411, 8.507], [4.755, 3.789, 8.276], [6.943, 3.932, 9.801], [2.771, 6.252, 13.474], [2.354, 8.857, 10.748], [3.973, 8.956, 5.876], [8.619, 4.291, 11.726], [6.451, 1.424, 6.796], [7.806, 1.865, 11.01], [3.867, 4.012, 12.857], [10.213, 9.863, 7.355], [9.963, 4.955, 11.174], [9.819, 1.404, 9.45], [1.187, 9.284, 5.277], [5.492, 6.059, 9.409], [5.005, 2.887, 13.219], [9.506, 5.06, 7.608], [9.527, 6.079, 10.067], [3.681, 5.52, 12.329], [5.422, 9.258, 8.195], [1.712, 4.614, 7.334], [3.032, 2.526, 6.602], [6.487, 8.022, 6.146], [5.645, 2.652, 6.084], [3.944, 6.505, 9.649], [9.346, 2.083, 6.058], [3.34, 6.514, 8.175], [2.411, 8.58, 6.149], [6.914, 4.845, 7.343], [9.382, 10.369, 11.626], [8.411, 7.38, 7.881], [0.978, 9.262, 9.861], [7.76, 5.26, 14.292], [0.613, 2.256, 10.008], [0.404, 7.352, 8.278], [8.251, 6.157, 5.559], [1.647, 2.975, 7.356], [6.047, 0.08, 5.992], [5.493, 7.811, 13.026], [5.942, 1.275, 8.329], [7.398, 3.389, 11.249], [10.173, 9.781, 5.734], [6.081, 10.402, 9.176], [8.738, 3.546, 5.574], [5.252, 0.08, 10.523], [0.667, 8.96, 8.298], [6.259, 3.408, 12.354], [1.61, 8.314, 12.106], [1.361, 0.362, 13.795], [4.344, 7.153, 20.022], [1.73, 4.552, 23.206], [8.727, 4.546, 23.212], [-0.022, 0.41, 22.914], [-0.017, 7.135, 24.307], [8.06, 6.751, 19.081], [1.921, 7.523, 19.818], [6.981, 5.661, 22.927], [7.054, 10.141, 20.644], [6.981, 0.412, 22.921], [5.232, 5.992, 24.738], [-0.038, 3.132, 22.723], [3.479, 1.882, 24.307], [0.465, 9.49, 16.131], [1.728, 0.742, 24.724], [1.668, 7.124, 15.572], [5.226, 3.18, 24.691], [7.123, 7.872, 13.072], [1.738, 8.435, 24.67], [3.497, 8.384, 22.718], [-0.026, 1.884, 24.306], [3.666, 1.766, 20.045], [3.488, 7.137, 24.306], [3.643, 4.682, 18.9], [8.734, 8.433, 24.684], [9.204, 0.591, 14.588], [1.734, 5.996, 24.73], [1.721, 3.182, 24.673], [5.233, 9.797, 23.202], [8.26, 9.613, 13.486], [8.73, 0.737, 24.732], [3.482, 0.412, 22.912], [5.238, 8.434, 24.682], [3.607, 6.446, 15.482], [3.393, 8.994, 20.491], [5.232, 4.546, 23.214], [9.613, 6.72, 15.121], [3.383, 3.515, 20.671], [0.871, 3.319, 18.838], [6.836, 3.476, 20.104], [5.224, 0.737, 24.73], [0.295, 4.63, 16.032], [7.646, 7.308, 17.13], [6.977, 1.883, 24.314], [8.099, 3.5, 16.3], [8.729, 9.796, 23.205], [6.787, 10.646, 12.731], [8.736, 5.99, 24.736], [3.487, 3.133, 22.725], [1.694, 4.619, 21.037], [3.485, 5.659, 22.922], [0.073, 6.809, 17.02], [1.591, 9.675, 21.068], [9.581, 6.648, 20.54], [9.585, 3.148, 14.007], [8.72, 3.18, 24.69], [6.975, 3.13, 22.729], [1.731, 9.801, 23.198], [6.929, 1.402, 19.972], [-0.021, 5.658, 22.921], [1.723, 3.564, 17.116], [1.518, 5.776, 18.045], [0.012, 8.456, 20.497], [9.466, 5.537, 18.204], [8.973, 9.686, 21.046], [5.846, 2.948, 18.268], [7.516, 9.473, 17.304], [5.213, 4.143, 21.082], [-0.023, 8.383, 22.721], [6.985, 7.137, 24.313], [-0.081, 4.696, 19.943], [6.987, 8.382, 22.724], [0.811, 1.886, 16.323], [3.494, 2.345, 17.165], [3.242, 4.608, 16.051], [8.758, 3.952, 20.694], [8.977, 0.389, 17.396], [4.521, 1.08, 18.363], [0.877, 1.507, 11.438], [0.86, -0.192, 12.311], [10.214, 8.898, 13.311], [5.604, 5.622, 16.035], [9.112, 4.297, 15.149], [5.04, 6.451, 12.264], [5.345, 2.842, 14.785], [7.638, 9.019, 15.314], [5.953, 0.026, 17.327], [3.577, 9.869, 18.776], [9.988, 8.182, 18.44], [10.193, 0.514, 16.076], [6.847, 5.316, 19.287], [0.682, 7.088, 13.736], [3.177, 6.434, 18.876], [7.237, 8.742, 19.209], [5.132, 7.592, 14.605], [3.733, 7.213, 17.381], [5.134, 3.711, 16.553], [7.126, 6.866, 15.242], [5.174, 9.77, 21.106], [0.195, 5.682, 12.411]]}, "run_times": ["melt and quench of 2 cells with the learned potential PET-MAD, 64 runs (172 atoms): 2,144 to 6,633 s each on 4 vCPUs (AMD EPYC, Intel Xeon).", "r²SCAN relaxation, 127 runs (172 atoms): 118 to 975 s each on 16 vCPUs (AMD EPYC, Intel Xeon).", "HSE06 single point, 4 runs (172 atoms): 532 to 841 s each on 16 vCPUs (AMD EPYC)."]}